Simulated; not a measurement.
{"formula": "CaCu4Ga", "space_group": "P-6m2", "property": "plasma frequency and Fermi velocity", "method": {"name": "r²SCAN", "program": "The DFT code and BoltzTraP2 26.3.1", "known_error": "In our tests on 28 metals, its plasma frequencies missed the measured ones by 13% in the median and were mostly too high, most of all in the magnets Fe and FeSn, at 1.7 and 2.6 times the measured."}, "notes": ["BoltzTraP2 interpolated the bands from 189 irreducible k-points. The sums over the Fermi surface are at 300 K, without spin–orbit coupling. The plasma frequency is Drude's, unscreened. All electrons are taken to have one mean free path λ, which isn't calculated. Correlations that make electrons heavier are left out."], "structure": {"cell": {"a": 5.149, "c": 4.001}, "sites": [["Ca", "1a", 0, 0, 0], ["Cu", "1c", "1/3", "2/3", 0], ["Cu", "3k", 0.4982, 0.5018, 0.5], ["Ga", "1e", "2/3", "1/3", 0]], "relaxed_in": "r²SCAN", "starting_structure": "a calculated one, made by putting other elements into a structure from the Materials Project or the Crystallography Open Database and relaxing it with the learned potential PET-OMat"}, "values": {"plasma_frequency_eV": 6.35, "rms_fermi_velocity_1e5_m_per_s": 8.32, "resistivity_times_mean_free_path_1e-16_ohm_m2": 10.8, "lowest_plasma_frequency_eV": 5.55, "highest_plasma_frequency_eV": 7.71, "resistivity_times_mean_free_path_along_best_axis_1e-16_ohm_m2": 7.75, "resistivity_times_mean_free_path_along_worst_axis_1e-16_ohm_m2": 13.5}, "ground_state": {"method": "r²SCAN", "program": "dft", "energy_above_hull_meV_per_atom": 0, "magnetic_order": "none"}, "notes_on_the_results": {"notes": ["The plasma frequency is 5.55 eV in the ab plane and 7.71 along c, with a root mean square of 6.35. On their own k-mesh, these sums have 0.34 states per eV and atom at the Fermi level.", "The resistivity times λ is 13.5 × 10⁻¹⁶ Ω m² in the ab plane and 7.75 along c, with a harmonic mean of 10.8."]}, "run_times": {"this_property": ["r²SCAN single point with band energies, 3 runs (6 atoms, 640 k-points): from 18 s (bands at 84 k-points) to 44 s (bands at 320 k-points) on 4 vCPUs (AMD EPYC), summing to 89 s.", "BoltzTraP2, band interpolation and Boltzmann transport, 2 runs (6 atoms, 4 bands): 12 s (84 irreducible k-points) and 12 s (189 irreducible k-points) on 4 vCPUs (AMD EPYC).", "Together these used 7.5 vCPU-minutes."]}}